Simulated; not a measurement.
{"material": "ZrO2 with Be on 3.12% of the cation sites and compensating vacancies on 1.56% of the O sites, as a (111) film at +2% biaxial strain", "series": ["ZrO2 with 1 X on cation sites and 1 anion vacancy, in a cell of 32 formula units, as a (111) film at +2% strain: the element X changes", "Fluorite oxides with 1 Be on cation sites and 1 anion vacancy, in a cell of 32 formula units, as a (111) film at +2% strain: the host changes", "ZrO2 with 1 Be on cation sites and 1 anion vacancy, in a cell of 32 formula units, as a (111) film: the strain changes"], "method": "Plane-wave PAW DFT in our DFT code, with static nuclei, in a neutral periodic cell of 32 formula units, Zr31BeO63. Structures were searched with the learned potential PET-MAD, which also proposed the steps, and relaxed on r²SCAN+rVV10's forces at the k-point (¼, ¼, ¼). Values in r²SCAN, PBEsol and LDA are each relaxed again in that functional, on its own lattice, and HSE06's are single points on the r²SCAN+rVV10 structures. Energies, gaps and charges are taken on four k-points that include Γ, after a search for lower electronic states, which also tries spin in the main method, and in the others if the gap is narrow. A gap is between the last filled and the first empty level there, a defect's included. The smooth cutoff is centred at 570 eV, or 510 eV in HSE06. The film is a bulk cell with no surfaces, whose plane is held at this strain from the same composition's stress-free polar phase (positive is tensile). It can stretch and shear out of that plane. The polar phase's long axis is a, its polar and spacer layers alternate along b, and its polar axis is c. Space groups are those of the pure oxides. The starting state was tested for a plateau by relaxing its atoms further, towards 0.001 eV/Å, and then its cell if they moved, and any fall of over 0.5 meV per formula unit was kept. The reversed states and any minimum on a route weren't tested so. The cations are in one fixed quasi-random arrangement. Coordinations are Hoppe's effective ones, with their weighted bond lengths. The dopants' and vacancies' sites aren't searched again in the reversed state, so it can differ in energy. Uniform reversal is a climbing elastic band on which the rows of anions along c are held in step, as is the ions' net shift along a and b. The atoms are otherwise free. A barrier is its top over the starting state. That top wasn't tested for a second unstable direction, so a lower way may lie beside it. The polarisation is half the charge that a reversal moves along c, by Berry phases. Those phases, and the images' and the reversed state's energies, are at (¼, ¼, ¼). The steepest slope is the field along c at which the band's own path would run downhill throughout. Nothing is relaxed in a field, so it only estimates the intrinsic coercive field. Real films switch by nuclei and moving walls, at lower fields. The free path holds no atoms, and its barrier depends on the cell's size. It was searched with PET-MAD, on which its way between the saddles rests. The other methods have only the saddle that is highest in the main one.", "known_errors": ["The checks against measurements give mean differences, for r²SCAN+rVV10 unless another method is named. Our marks were set beforehand. A value's is in brackets, and changes between compositions or stresses have to be within 50% of their size, with 80% going the right way.", "The polarisation by the tetragonal route, against spontaneous ones inferred from Y-doped HfO2 films: 12% off on 3 values (mark 20%). This met our marks.", "That polarisation, against √3 times the remanent one of (111) HfO2 films with Ce, Y or Zr: 2.1 times as large on 5 values (mark 20%); the changes are 46% off; 2 of 2 go the right way. This missed our marks. A remanent value counts only the part of a film that is polar and switches.", "The steepest slope of a uniform reversal's energy against its polarisation, on the route where it's least, against the coercive fields along c of (111) HfO2 films with Ce, Y or Zr: 7.7 times as large on 5 values (mark 50%). This missed our marks. Films switch by nuclei and moving walls.", "Barriers have no measured values. Other dopants weren't checked, nor the effects of vacancies or strain.", "VASP's r²SCAN+rVV10 differs by 4% on 22 barriers (of 74 meV per formula unit on average).", "In undoped crystals, on 24 barriers (of 106 meV per formula unit on average), the differences from the RPA are 5% for r²SCAN+rVV10, 7% for r²SCAN, 5% for PBEsol, 9% for LDA and 12% for HSE06.", "The free path is searched twice, the second time harder, and the lower sound one is kept. ", "Our DFT code warns that the Berry phases' mesh is coarse, but 2×2×4 k-points changed 15 polarisations by 0.3% at most.", "Another quasi-random arrangement of the dopants changed 48 uniform barriers by 11% on average, and 37 meV per formula unit at most."], "doubts": ["Some of these results are doubtful; see the notes after them."], "starting_state": {"r²SCAN+rVV10": {"a_b_c_A": [5.314, 5.12, 5.098], "angles_deg": [91.5, 91.5, 91.3], "volume_per_cation_site_A3": 34.64, "by_element": {"Be": {"coordination": 3.0, "bond_A": 1.56, "bader_charge_e": 1.76}, "Zr": {"coordination": 6.5, "bond_A": 2.144, "bader_charge_e": 2.69}, "O": {"coordination": 3.2, "bond_A": 2.119, "bader_charge_e": -1.35}}, "mean_anion_shifts_from_fluorite_A": {"tetragonal_along_a": 0.364, "polar_along_c": 0.222, "antipolar_along_c": 0.239}, "mean_stress_in_the_plane_GPa": 4.6}, "gap_eV": {"r²SCAN+rVV10": 4.16, "HSE06": 5.3}}, "uniform_reversal": {"by the tetragonal structure": {"motion": "The threefold oxygens go back through their fluorite sites, and the same layers end polar.", "barrier_meV_per_formula_unit": {"r²SCAN+rVV10": 29.9, "r²SCAN": 30.5, "PBEsol": 29.6, "HSE06": 33.5}, "polarisation_uC_per_cm2": {"r²SCAN+rVV10": 41.8, "r²SCAN": 39.2, "PBEsol": 42.8, "LDA": 45.2}, "steepest_slope_as_a_field_there_and_back_MV_per_cm": {"r²SCAN": [16.3, 11.5], "PBEsol": [11.8, 8.9], "LDA": [11.8, 6.1]}, "reversed_state's_energy_meV_per_formula_unit": {"r²SCAN+rVV10": 14.2, "r²SCAN": 15.5, "PBEsol": 13.3, "LDA": 13.2}, "no_field": "In r²SCAN+rVV10 the band takes another way, or is too irregular for one.", "r²SCAN+rVV10": {"band": "It began as a straight one by the undistorted tetragonal structure, since a band by way of the relaxed tetragonal minimum was higher.", "anions'_mean_travel_against_the_cations_A": 0.47, "effective_charge_of_an_anion_over_that_travel_e": -1.96, "images": {"charge_switched_uC_per_cm2": [0.0, 5.9, 12.6, 21.3, 32.7, 39.3, 39.9, 47.4, 55.5, 63.8, 71.5, 77.9, 83.7], "energy_meV_per_formula_unit": [0.0, 3.3, 9.5, 12.7, 10.4, 25.9, 15.8, 18.4, 29.8, 25.9, 18.1, 14.2], "largest_force_left_eV_per_A": 0.04}}, "top": {"r²SCAN+rVV10": {"a_b_c_A": [5.294, 5.12, 5.103], "angles_deg": [91.5, 91.7, 91.6], "volume_per_cation_site_A3": 34.53, "by_element": {"Be": {"coordination": 3.0, "bond_A": 1.565, "bader_charge_e": 1.76}, "Zr": {"coordination": 6.1, "bond_A": 2.135, "bader_charge_e": 2.69}, "O": {"coordination": 3.0, "bond_A": 2.11, "bader_charge_e": -1.35}}, "mean_anion_shifts_from_fluorite_A": {"tetragonal_along_a": 0.329, "polar_along_c": -0.134, "antipolar_along_c": -0.107}, "mean_stress_in_the_plane_GPa": 4.3}, "gap_eV": {"r²SCAN+rVV10": 4.34, "HSE06": 5.48}}}, "with the layers changing roles": {"motion": "The spacer layers turn polar as the polar ones turn into spacers. Halfway is the Pbcn structure, or the tetragonal one where the antipolar shift vanishes.", "barrier_meV_per_formula_unit": {"r²SCAN+rVV10": 26.9, "HSE06": 26.1}, "polarisation_uC_per_cm2": {"r²SCAN+rVV10": 39.5, "r²SCAN": 37.0, "PBEsol": 40.3, "LDA": 42.7}, "reversed_state's_energy_meV_per_formula_unit": {"r²SCAN+rVV10": -0.3, "r²SCAN": 1.2, "PBEsol": -0.8, "LDA": -2.2}, "no_field": "In r²SCAN+rVV10, r²SCAN, PBEsol and LDA the band takes another way, or is too irregular for one.", "antipolar_shift_near_halfway_A": {"r²SCAN+rVV10": 0.08, "r²SCAN": 0.1, "PBEsol": 0.08, "LDA": 0.07}, "r²SCAN+rVV10": {"polarisation_normal_to_the_film_uC_per_cm2": 22.6, "anions'_mean_travel_against_the_cations_A": 0.431, "effective_charge_of_an_anion_over_that_travel_e": -2.02, "images": {"charge_switched_uC_per_cm2": [0.0, 5.6, 11.4, 17.5, 24.2, 31.9, 40.3, 48.7, 58.7, 64.4, 71.5, 77.7, 84.3, 85.3, 82.1, 79.1], "energy_meV_per_formula_unit": [0.0, 3.1, 8.7, 12.4, 13.7, 17.8, 23.6, 21.7, 18.1, 21.3, 14.3, -0.3], "largest_force_left_eV_per_A": 0.07}}, "top": {"r²SCAN+rVV10": {"a_b_c_A": [5.289, 5.128, 5.1], "angles_deg": [91.4, 91.8, 91.5], "volume_per_cation_site_A3": 34.54, "by_element": {"Be": {"coordination": 3.0, "bond_A": 1.593, "bader_charge_e": 1.76}, "Zr": {"coordination": 6.2, "bond_A": 2.134, "bader_charge_e": 2.69}, "O": {"coordination": 3.0, "bond_A": 2.109, "bader_charge_e": -1.35}}, "mean_anion_shifts_from_fluorite_A": {"tetragonal_along_a": 0.338, "polar_along_c": -0.106, "antipolar_along_c": 0.148}, "mean_stress_in_the_plane_GPa": 3.3}, "gap_eV": {"r²SCAN+rVV10": 4.3, "HSE06": 5.47}}}, "across the cation planes": {"motion": "The threefold oxygens go on through a plane of cations, by the Pbcm structure. That moves charge the opposite way to the other two routes.", "barrier_meV_per_formula_unit": {"r²SCAN+rVV10": 168.0, "r²SCAN": 183.1, "PBEsol": 166.3, "LDA": 163.6, "HSE06": 202.7}, "polarisation_uC_per_cm2": {"r²SCAN+rVV10": 76.2, "r²SCAN": 78.3, "PBEsol": 76.1, "LDA": 75.6}, "steepest_slope_as_a_field_there_and_back_MV_per_cm": {"r²SCAN+rVV10": [15.9, 16.0], "r²SCAN": [16.9, 16.1], "PBEsol": [16.1, 15.5], "LDA": [16.6, 16.7]}, "reversed_state's_energy_meV_per_formula_unit": {"r²SCAN+rVV10": 19.8, "r²SCAN": 21.4, "PBEsol": 17.7, "LDA": 16.9}, "r²SCAN+rVV10": {"polarisation_normal_to_the_film_uC_per_cm2": 43.5, "anions'_mean_travel_against_the_cations_A": 0.825, "effective_charge_of_an_anion_over_that_travel_e": -2.03, "images": {"charge_switched_uC_per_cm2": [0.0, 19.0, 32.6, 47.6, 62.1, 76.2, 97.3, 113.4, 127.5, 139.0, 145.9, 152.3], "energy_meV_per_formula_unit": [0.0, 8.2, 35.8, 81.9, 128.7, 158.2, 167.5, 152.5, 125.1, 84.5, 53.2, 40.1, 19.8], "largest_force_left_eV_per_A": 0.05}}, "top": {"r²SCAN+rVV10": {"a_b_c_A": [5.373, 5.05, 5.03], "angles_deg": [93.2, 91.6, 91.4], "volume_per_cation_site_A3": 34.03, "by_element": {"Be": {"coordination": 2.9, "bond_A": 1.552, "bader_charge_e": 1.75}, "Zr": {"coordination": 6.1, "bond_A": 2.141, "bader_charge_e": 2.67}, "O": {"coordination": 3.0, "bond_A": 2.108, "bader_charge_e": -1.34}}, "mean_anion_shifts_from_fluorite_A": {"tetragonal_along_a": 0.374, "polar_along_c": 0.61, "antipolar_along_c": 0.645}, "mean_stress_in_the_plane_GPa": 7.6}, "gap_eV": {"r²SCAN+rVV10": 3.55, "HSE06": 4.67}}}}, "easiest_uniform_route": {"r²SCAN+rVV10": "with the layers changing roles", "HSE06": "with the layers changing roles"}, "lowest_free_path_found": {"search": "PET-MAD relaxed 14 paths, towards 3 reversed states. The one that was kept, by its r²SCAN+rVV10 top, began as the route with the layers changing roles, taken as a moving front. It has 4 high summits in PET-MAD, of which r²SCAN+rVV10 refined 2.", "barrier_meV_per_formula_unit": {"r²SCAN+rVV10": 16.0, "r²SCAN": 18.3, "PBEsol": 13.3, "HSE06": 20.2}, "r²SCAN+rVV10": {"barrier_eV_per_cell": 0.51, "barrier_over_the_lowest_uniform_one": 0.59, "rows_of_oxygen_at_the_top": {"under a fifth of the way": 0, "on their way": 0, "over four fifths of the way": 16}}, "top": {"r²SCAN+rVV10": {"a_b_c_A": [5.313, 5.1, 5.11], "angles_deg": [91.6, 91.4, 91.6], "volume_per_cation_site_A3": 34.58, "by_element": {"Be": {"coordination": 2.4, "bond_A": 1.633, "bader_charge_e": 1.77}, "Zr": {"coordination": 6.5, "bond_A": 2.148, "bader_charge_e": 2.69}, "O": {"coordination": 3.2, "bond_A": 2.131, "bader_charge_e": -1.35}}, "mean_anion_shifts_from_fluorite_A": {"tetragonal_along_a": 0.36, "polar_along_c": -0.239, "antipolar_along_c": 0.247}, "mean_stress_in_the_plane_GPa": 5.5}, "gap_eV": {"HSE06": 5.36}}}, "changes": {"from": "ZrO2 with Be on 3.12% of the cation sites and compensating vacancies on 1.56% of the O sites, as a (111) film at 0% biaxial strain", "the barrier to uniform reversal by the tetragonal structure, in meV per formula unit": {"methods_agree_on_the_sign": "yes"}, "the barrier to uniform reversal with the layers changing roles, in meV per formula unit": {"r²SCAN+rVV10": 0.9, "methods_agree_on_the_sign": "too close to tell among these, but there is no value in r²SCAN, PBEsol and LDA"}, "the barrier to uniform reversal across the cation planes, in meV per formula unit": {"methods_agree_on_the_sign": "yes"}, "the barrier on the lowest free path found, in meV per formula unit": {"methods_agree_on_the_sign": "too close to tell", "note": "The two paths lead to different reversed states, by different routes, which the methods can rank differently."}, "the polarisation that reverses by the tetragonal structure, in μC/cm²": {"r²SCAN+rVV10": -7.5, "r²SCAN": -7.9, "PBEsol": -7.0, "LDA": -6.3, "methods_agree_on_the_sign": "yes"}, "the polarisation that reverses across the cation planes, in μC/cm²": {"r²SCAN+rVV10": 6.0, "r²SCAN": 6.5, "PBEsol": 5.6, "LDA": 4.8, "methods_agree_on_the_sign": "yes"}}, "r²SCAN+rVV10_structure_at_the_top_with_the_layers_changing_roles": {"cell_A": [[10.576, -0.104, -0.152], [-0.174, 10.254, -0.152], [-0.174, -0.104, 10.198]], "fractional_positions": {"Be": "0.0347 0.9176 0.0019", "Zr": "0.0146 0.9967 0.5276; 0.9971 0.2630 0.2799; 0.9926 0.2584 0.7805; 0.0116 0.5093 0.0157; 0.0130 0.5021 0.5254; 0.9811 0.7596 0.2736; 0.9927 0.7622 0.7774; 0.2222 0.0020 0.2640; 0.2413 0.0000 0.7773; 0.2500 0.2453 0.0151; 0.2600 0.2531 0.5200; 0.2337 0.4976 0.2704; 0.2422 0.4932 0.7719; 0.2626 0.7473 0.0159; 0.2601 0.7609 0.5217; 0.5104 0.0082 0.0204; 0.5120 0.9986 0.5288; 0.4829 0.2594 0.2776; 0.4909 0.2648 0.7732; 0.5063 0.5055 0.0205; 0.5126 0.5032 0.5215; 0.4812 0.7605 0.2798; 0.4961 0.7619 0.7745; 0.7307 0.9872 0.2754; 0.7509 0.0005 0.7778; 0.7399 0.2556 0.0069; 0.7600 0.2506 0.5130; 0.7403 0.4907 0.2684; 0.7448 0.4955 0.7672; 0.7538 0.7468 0.0148; 0.7606 0.7568 0.5226", "O": "0.1483 0.1342 0.1360; 0.0770 0.1075 0.3748; 0.1811 0.0968 0.6110; 0.1077 0.1259 0.8602; 0.0867 0.3832 0.1506; 0.1426 0.3637 0.3963; 0.1058 0.3627 0.6481; 0.1421 0.3758 0.9021; 0.1661 0.6162 0.1227; 0.0763 0.6060 0.3691; 0.1769 0.6038 0.6175; 0.0967 0.6197 0.8725; 0.0758 0.8782 0.1448; 0.1385 0.8656 0.3979; 0.1101 0.8630 0.6538; 0.1469 0.8744 0.9089; 0.4125 0.1373 0.1240; 0.3281 0.1452 0.3656; 0.4242 0.1483 0.6173; 0.3522 0.1352 0.8778; 0.3400 0.3777 0.1499; 0.3911 0.3861 0.4007; 0.3565 0.3845 0.6500; 0.3902 0.3824 0.8975; 0.4147 0.6414 0.1214; 0.3283 0.6460 0.3697; 0.4248 0.6489 0.6164; 0.3473 0.6363 0.8705; 0.3333 0.8788 0.1514; 0.3902 0.8877 0.4019; 0.3606 0.8882 0.6501; 0.3979 0.8813 0.8991; 0.6809 0.1024 0.1188; 0.5825 0.1104 0.3768; 0.6776 0.1074 0.6253; 0.5967 0.1242 0.8787; 0.5909 0.3644 0.1428; 0.6448 0.3655 0.3956; 0.6048 0.3685 0.6459; 0.6383 0.3789 0.8938; 0.6680 0.6009 0.1187; 0.5777 0.6031 0.3640; 0.6734 0.6090 0.6200; 0.5948 0.6219 0.8774; 0.5823 0.8732 0.1518; 0.6372 0.8617 0.4032; 0.6107 0.8684 0.6521; 0.6519 0.8769 0.9013; 0.8344 0.1439 0.3551; 0.9241 0.1424 0.6199; 0.8453 0.1455 0.8801; 0.8432 0.3412 0.1552; 0.8957 0.3856 0.3980; 0.8542 0.3829 0.6449; 0.8881 0.3890 0.8983; 0.9091 0.6252 0.1273; 0.8268 0.6420 0.3715; 0.9218 0.6448 0.6204; 0.8450 0.6417 0.8696; 0.8286 0.8605 0.1604; 0.8883 0.8866 0.4006; 0.8609 0.8850 0.6532; 0.9103 0.8837 0.9130"}}, "notes_on_the_results": {"doubts": ["In r²SCAN the band with the layers changing roles doubles back, so its top (25.3 meV per formula unit) isn't counted as this route's barrier.", "In PBEsol the band with the layers changing roles doubles back, so its top (26.1 meV per formula unit) isn't counted as this route's barrier.", "In LDA the band with the layers changing roles doubles back, so its top (25.9 meV per formula unit) isn't counted as this route's barrier."]}, "run_times": ["tighter r²SCAN+rVV10 relaxations of the phases in our DFT code, 6 runs (95 atoms): 49 to 70 s each on 8 vCPUs (AMD EPYC, AMD EPYC 9755).", "one route's r²SCAN+rVV10 relaxations and elastic bands in our DFT code, with starts and steps from PET-MAD, 4 runs (95 atoms): 673 to 2,315 s each on 8 vCPUs (AMD EPYC 9755).", "a search for paths with PET-MAD, and its r²SCAN+rVV10 saddles in our DFT code, 2 runs (95 atoms): 1,100 to 1,644 s each on 16 vCPUs (Intel Xeon 6975P-C).", "r²SCAN+rVV10 single points in our DFT code, with a search for lower electronic states and Bader charges (95 atoms): 1,862 s on 8 vCPUs (AMD EPYC 9755).", "the phases, bands and saddle relaxed again in r²SCAN, in our DFT code, with steps from PET-MAD (95 atoms): 1,965 s on 8 vCPUs (AMD EPYC 9755).", "tighter r²SCAN relaxations of the phases in our DFT code (95 atoms): 250 s on 8 vCPUs (AMD EPYC 9755).", "r²SCAN single points in our DFT code, with a search for lower electronic states (95 atoms): 762 s on 8 vCPUs (AMD EPYC 9755).", "the phases, bands and saddle relaxed again in PBEsol, in our DFT code, with steps from PET-MAD (95 atoms): 1,422 s on 8 vCPUs (AMD EPYC 9755).", "tighter PBEsol relaxations of the phases in our DFT code (95 atoms): 182 s on 8 vCPUs (AMD EPYC 9755).", "PBEsol single points in our DFT code, with a search for lower electronic states (95 atoms): 151 s on 8 vCPUs (AMD EPYC 9755).", "the phases, bands and saddle relaxed again in LDA, in our DFT code, with steps from PET-MAD (95 atoms): 1,417 s on 8 vCPUs (AMD EPYC 9755).", "tighter LDA relaxations of the phases in our DFT code (95 atoms): 151 s on 8 vCPUs (AMD EPYC 9755).", "LDA single points in our DFT code, with a search for lower electronic states (95 atoms): 201 s on 8 vCPUs (AMD EPYC 9755).", "HSE06 single points in our DFT code, with a search for lower electronic states (95 atoms): 75 s on one H100.", "r²SCAN+rVV10 single points in our DFT code, with a search for lower electronic states and Berry phases (95 atoms): 2,807 s on 8 vCPUs (AMD EPYC 9755).", "r²SCAN single points in our DFT code, with a search for lower electronic states and Berry phases (95 atoms): 2,905 s on 8 vCPUs (AMD EPYC 9755).", "PBEsol single points in our DFT code, with a search for lower electronic states and Berry phases (95 atoms): 625 s on 8 vCPUs (AMD EPYC 9755).", "LDA single points in our DFT code, with a search for lower electronic states and Berry phases (95 atoms): 477 s on 8 vCPUs (AMD EPYC 9755)."]}